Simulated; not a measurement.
{"material": "amorphous SiO₂/largely crystalline HfO₂ with an oxide layer of 50% Rb and 50% Sr, at 10.9×10¹⁴ cations/cm²", "family": "thinner and thicker dipole layers between amorphous silica and largely crystalline hafnia", "design": {"dopant": "Rb", "codopant": "Sr", "share": 50, "cations": 12}, "added_cations_1e14_per_cm2": {"Rb": 5.44, "Sr": 5.44}, "method": "Learned potentials made this structure. NEP89 quenched the two films, and PET-MAD relaxed them, and then, with every mass set to 25 u, melted the middle of the stack at 5000 K, held it at 3200 K for 4.5 ps, cooled it to 1400 K in 9 ps and then to 100 K, and relaxed it. r²SCAN at 500 eV (PAW, Γ point, dipole correction) then relaxed it for up to 12 steps, towards 0.12 eV/Å. Atoms tagged 0 stayed where the potentials put them, and those tagged 2 moved as one body. The undoped stacks' and crystalline oxides' values were calculated beforehand in the DFT code, with the same PAW files. A threshold shift is the vacuum step of a blank, which is the same stack with a layer of HfO₂, less this stack's. The blank's layer has as many cations as this one. What HSE06 adds to the blank is taken from a blank with eight. No cell was tested for whether bonds still join the silica to the hafnia.", "check_against_measurements": "At this dose the method failed its check. With La, Al and Y, mean shifts from the blank were 0.37 V off, where predicting no shift gives 0.29, though the three came out in the measured order. From the stack with no layer, which wasn't the check's zero, they were 0.20 V off. The measured values were interpolated or scaled from other doses, and the other elements and quantities are unchecked at this one. No measured shift was compared for Rb. Measured with Sr alone, in other stacks: the most negative of five caps of unknown dose (Kirsch et al., Applied Physics Letters, 2008), whose shifts were 0.25 to 0.6 V in size (Sivasubramani et al., VLSI Symposium 2007).", "limits": "There is no silicon channel, gate metal or fixed charge, and the layer was put at the interface by hand. The potentials have no explicit long-range electrostatics. PET-MAD's energies favour large dipoles more than r²SCAN's do, so it probably exaggerates differences between layers. The slab's free faces can set its gap. The melt's height is fixed by an assumed volume for each oxide, which the added thickness mostly repeats.", "note": "This is one small glass. Its step scatters from glass to glass by 0.6 to 1.2 V, depending on the layer, so only the mean of many is a prediction. A state's shares are as the DFT code divides it among the atoms, and another division would give other shares.", "zero_of_the_shifts": "The blank only adds HfO₂ to HfO₂, which should shift nothing, yet its vacuum step lies 0.41 ± 0.05 V from that of the stack with no layer, for an unknown cause. So the zero of these shifts is unsure by about that much, and those from the blank were mostly more negative than the measured ones.", "threshold_shift_of_all_cells_V": {"mean": -2.36, "standard_error": 0.113, "cells": 120, "mean_from_the_stack_with_no_layer": -1.944}, "r2SCAN": {"vacuum_step_hafnia_less_silica_eV": -0.625, "slab_gap_eV": 3.635, "highest_filled_state_shares": {"Si": 0.01, "O": 0.91, "Hf": 0.0, "Rb": 0.0, "Sr": 0.08}, "lowest_empty_state_shares": {"Si": 0.01, "O": 0.42, "Hf": 0.55, "Rb": 0.02, "Sr": 0.01}, "threshold_shift_V": -1.304, "largest_force_left_eV_per_angstrom": 0.083, "dopants": {"Rb": {"effective_coordination_number": 5.88, "oxygen_bond_angstrom": 2.947, "share_of_its_oxygens_on_Si": 0.82, "share_of_its_oxygens_on_Hf": 0.18}, "Sr": {"effective_coordination_number": 4.95, "oxygen_bond_angstrom": 2.525, "share_of_its_oxygens_on_Si": 0.5, "share_of_its_oxygens_on_Hf": 0.44}}, "Si_O_Si_bridges": 43, "oxygens_on_one_Si": 10, "O_O_bonds": 0}, "structure_from_the_learned_potentials": {"cell_angstrom": [10.5, 10.5, 31.0], "elements": "Si Si O O Si O O Si O Si Si Si O O O O Si Si O O O O Si O O O O O Si O Si O O O O O Si O Si O Si O O O O O O O O O Si O Si Si Si Si O Si O O O O O Si Si O O O O O O Si O Hf O Hf O O O O O O O O O Hf O Hf Hf O O O O O O Hf Hf O Hf Hf O O O O O O Hf Hf O Hf Hf Hf O O Hf O Hf O O Hf O Hf O O Hf Hf O Hf O O O O O O Hf O O O O Hf O Hf O O O Rb Sr Rb O Sr Rb O O Sr Rb Sr Rb Sr O O O O O Rb Sr", "tags": "011000010001101000101101010110100101011010111000000101110001111011010101222121111121211212211212111121122221112122212222222212112221112211221111111111111111111111111", "positions_angstrom": [[4.136, 7.156, 6.538], [4.05, 6.652, 11.895], [10.068, 3.755, 15.598], [8.192, 3.64, 8.856], [0.783, 10.255, 6.19], [3.46, 0.611, 9.222], [5.888, 6.121, 8.757], [0.886, 4.965, 11.0], [10.328, 5.417, 8.135], [1.398, 2.364, 6.683], [1.23, 7.497, 6.109], [7.243, 2.824, 12.958], [7.59, 3.438, 11.436], [1.045, 3.868, 6.26], [1.736, 1.648, 10.72], [9.166, 0.664, 9.055], [3.33, 0.616, 7.615], [4.938, 7.411, 9.153], [4.122, 5.187, 11.22], [4.761, 0.127, 7.075], [5.552, 9.551, 13.461], [8.74, 2.473, 13.522], [5.347, 4.935, 7.734], [3.959, 0.379, 11.804], [4.253, 4.158, 8.644], [6.391, 1.402, 12.734], [7.31, 9.97, 7.291], [0.982, 6.497, 10.311], [9.657, 9.519, 9.929], [4.71, 5.647, 6.419], [8.823, 3.496, 10.366], [0.608, 2.029, 8.065], [0.932, 1.259, 5.554], [0.629, 10.22, 9.848], [3.703, 7.352, 8.097], [1.971, 4.227, 9.973], [5.804, 9.42, 7.359], [4.077, 2.718, 10.78], [9.66, 2.302, 14.929], [8.168, 1.87, 6.909], [0.448, 1.395, 9.648], [9.794, 10.191, 6.786], [4.223, 1.25, 14.284], [6.484, 3.782, 13.982], [1.195, 4.643, 12.501], [0.265, 6.257, 5.666], [1.03, 7.616, 7.738], [5.348, 8.243, 6.291], [2.071, 10.156, 7.208], [5.714, 8.797, 8.863], [7.937, 3.423, 7.283], [9.931, 2.342, 10.514], [8.584, 0.428, 7.533], [3.307, 1.307, 10.646], [3.577, 4.11, 10.128], [2.442, 7.04, 14.236], [6.418, 3.913, 7.106], [10.377, 4.962, 6.573], [2.784, 7.264, 5.681], [2.651, 7.059, 12.569], [8.956, 9.401, 11.314], [9.718, 4.822, 10.728], [2.972, 5.668, 14.9], [0.256, 6.779, 8.904], [5.152, 8.126, 14.193], [4.456, 7.607, 10.652], [2.973, 2.084, 6.985], [9.61, 7.991, 9.235], [0.846, 8.879, 5.339], [0.487, 1.476, 14.544], [8.918, 4.305, 6.328], [4.998, 0.572, 13.09], [3.523, 0.391, 25.597], [10.143, 7.389, 24.134], [6.009, 2.139, 23.834], [8.466, 5.681, 21.501], [6.007, 5.638, 23.841], [4.399, 7.371, 21.906], [4.818, 2.283, 19.878], [7.458, 3.856, 21.344], [6.615, 3.941, 17.765], [1.716, 5.97, 20.747], [0.758, 9.137, 23.841], [1.74, 8.82, 20.638], [0.755, 5.64, 23.847], [0.431, 7.394, 19.946], [10.169, 2.151, 20.127], [2.23, 2.14, 25.226], [6.074, 0.393, 19.725], [8.771, 3.888, 25.602], [8.732, 2.144, 23.638], [7.423, 0.412, 21.569], [9.805, 7.392, 21.922], [3.485, 2.146, 23.642], [3.815, 3.326, 16.277], [10.142, 3.889, 24.131], [3.755, 2.151, 21.572], [7.152, 5.89, 19.857], [0.633, 4.113, 20.307], [8.565, 2.087, 21.433], [6.008, 9.138, 23.838], [0.972, 3.854, 18.406], [9.906, 3.969, 22.019], [3.483, 9.137, 23.645], [3.521, 3.888, 25.6], [8.729, 5.638, 23.645], [2.229, 5.638, 25.23], [3.429, 9.334, 21.508], [1.324, 0.462, 18.4], [8.479, 9.172, 21.492], [2.229, 9.137, 25.229], [0.667, 0.217, 20.178], [8.772, 0.392, 25.592], [8.77, 7.389, 25.604], [7.478, 9.137, 25.226], [0.882, 7.331, 18.1], [10.146, 0.389, 24.125], [6.33, 3.888, 25.651], [3.48, 5.638, 23.644], [7.48, 2.14, 25.222], [3.52, 7.388, 25.599], [4.896, 0.39, 24.127], [6.332, 0.391, 25.651], [1.08, 3.887, 25.657], [3.492, 5.454, 21.464], [7.478, 5.638, 25.229], [9.759, 5.608, 19.916], [6.206, 3.972, 19.648], [1.083, 0.39, 25.652], [1.08, 7.391, 25.661], [6.33, 7.389, 25.654], [2.378, 0.703, 21.18], [7.439, 2.014, 19.598], [9.922, 0.315, 21.997], [4.892, 3.888, 24.126], [8.732, 9.135, 23.643], [4.745, 3.921, 22.058], [2.445, 3.574, 21.001], [0.758, 2.141, 23.838], [4.893, 7.387, 24.128], [4.773, 0.379, 21.978], [5.941, 7.429, 20.376], [7.227, 7.433, 21.891], [4.606, 9.104, 19.949], [9.782, 9.189, 19.87], [1.32, 9.882, 12.815], [2.888, 2.31, 18.105], [9.369, 5.57, 13.716], [0.971, 7.423, 14.706], [2.448, 3.097, 14.209], [7.596, 6.954, 11.015], [7.115, 9.021, 19.842], [3.56, 8.242, 14.631], [5.897, 1.948, 16.087], [3.338, 9.013, 17.431], [9.057, 2.971, 17.837], [8.314, 10.035, 13.767], [5.324, 5.172, 15.691], [8.625, 1.538, 15.961], [4.676, 5.597, 19.875], [6.102, 7.613, 15.335], [5.524, 0.447, 17.909], [5.215, 6.925, 13.001], [10.056, 9.49, 16.826], [1.136, 5.481, 16.615]]}, "structure_after_r2SCAN": {"cell_angstrom": [10.5, 10.5, 31.0], "elements": "Si Si O O Si O O Si O Si Si Si O O O O Si Si O O O O Si O O O O O Si O Si O O O O O Si O Si O Si O O O O O O O O O Si O Si Si Si Si O Si O O O O O Si Si O O O O O O Si O Hf O Hf O O O O O O O O O Hf O Hf Hf O O O O O O Hf Hf O Hf Hf O O O O O O Hf Hf O Hf Hf Hf O O Hf O Hf O O Hf O Hf O O Hf Hf O Hf O O O O O O Hf O O O O Hf O Hf O O O Rb Sr Rb O Sr Rb O O Sr Rb Sr Rb Sr O O O O O Rb Sr", "tags": "011000010001101000101101010110100101011010111000000101110001111011010101222121111121211212211212111121122221112122212222222212112221112211221111111111111111111111111", "positions_angstrom": [[4.136, 7.156, 6.538], [4.024, 6.668, 11.888], [10.155, 3.748, 15.466], [8.192, 3.64, 8.856], [0.783, 10.255, 6.19], [3.46, 0.611, 9.222], [5.888, 6.121, 8.757], [0.885, 4.973, 10.99], [10.328, 5.417, 8.135], [1.398, 2.364, 6.683], [1.23, 7.497, 6.109], [7.231, 2.852, 12.921], [7.569, 3.449, 11.398], [1.045, 3.868, 6.26], [1.73, 1.659, 10.708], [9.166, 0.664, 9.055], [3.33, 0.616, 7.615], [4.938, 7.411, 9.153], [4.12, 5.199, 11.219], [4.761, 0.127, 7.075], [5.521, 9.594, 13.441], [8.736, 2.488, 13.45], [5.347, 4.935, 7.734], [3.952, 0.393, 11.786], [4.253, 4.158, 8.644], [6.366, 1.436, 12.724], [7.31, 9.97, 7.291], [0.988, 6.503, 10.304], [9.652, 9.531, 9.912], [4.71, 5.647, 6.419], [8.822, 3.504, 10.36], [0.608, 2.029, 8.065], [0.932, 1.259, 5.554], [0.626, 10.226, 9.842], [3.703, 7.352, 8.097], [1.968, 4.237, 9.958], [5.804, 9.42, 7.359], [4.071, 2.729, 10.768], [9.661, 2.301, 14.846], [8.168, 1.87, 6.909], [0.442, 1.402, 9.645], [9.794, 10.191, 6.786], [4.18, 1.303, 14.254], [6.503, 3.841, 13.935], [1.194, 4.647, 12.485], [0.265, 6.257, 5.666], [1.03, 7.616, 7.738], [5.348, 8.243, 6.291], [2.071, 10.156, 7.208], [5.714, 8.797, 8.863], [7.937, 3.423, 7.283], [9.923, 2.346, 10.506], [8.584, 0.428, 7.533], [3.3, 1.32, 10.637], [3.574, 4.122, 10.127], [2.349, 7.116, 14.144], [6.418, 3.913, 7.106], [10.377, 4.962, 6.573], [2.784, 7.264, 5.681], [2.598, 7.081, 12.486], [8.926, 9.426, 11.286], [9.719, 4.829, 10.717], [2.911, 5.788, 14.86], [0.256, 6.779, 8.904], [5.034, 8.206, 14.183], [4.472, 7.611, 10.652], [2.973, 2.084, 6.985], [9.612, 7.996, 9.23], [0.846, 8.879, 5.339], [0.442, 1.406, 14.471], [8.918, 4.305, 6.328], [4.969, 0.614, 13.079], [3.55, 0.617, 25.466], [10.17, 7.615, 24.003], [6.036, 2.365, 23.703], [8.504, 5.902, 21.369], [6.034, 5.864, 23.71], [4.443, 7.587, 21.773], [4.873, 2.524, 19.771], [7.503, 4.07, 21.228], [6.665, 4.109, 17.646], [1.748, 6.185, 20.627], [0.785, 9.363, 23.71], [1.762, 9.047, 20.537], [0.783, 5.866, 23.716], [0.477, 7.614, 19.821], [10.212, 2.366, 20.024], [2.257, 2.366, 25.095], [6.096, 0.597, 19.666], [8.799, 4.114, 25.471], [8.76, 2.37, 23.507], [7.468, 0.623, 21.479], [9.846, 7.614, 21.794], [3.513, 2.372, 23.511], [3.819, 3.428, 16.205], [10.17, 4.115, 24.0], [3.79, 2.386, 21.449], [7.187, 6.099, 19.737], [0.666, 4.343, 20.192], [8.609, 2.299, 21.319], [6.035, 9.364, 23.708], [0.977, 4.036, 18.295], [9.948, 4.197, 21.89], [3.511, 9.363, 23.514], [3.548, 4.114, 25.469], [8.757, 5.864, 23.514], [2.256, 5.864, 25.1], [3.463, 9.555, 21.374], [1.29, 0.69, 18.256], [8.521, 9.38, 21.367], [2.256, 9.363, 25.098], [0.696, 0.42, 20.05], [8.799, 0.618, 25.461], [8.797, 7.615, 25.473], [7.505, 9.363, 25.096], [0.979, 7.543, 17.986], [10.173, 0.615, 23.994], [6.358, 4.114, 25.521], [3.508, 5.864, 23.513], [7.507, 2.366, 25.091], [3.548, 7.614, 25.468], [4.923, 0.616, 23.996], [6.36, 0.617, 25.521], [1.108, 4.113, 25.527], [3.53, 5.678, 21.326], [7.505, 5.864, 25.098], [9.794, 5.839, 19.78], [6.256, 4.174, 19.53], [1.11, 0.616, 25.521], [1.107, 7.617, 25.53], [6.357, 7.615, 25.523], [2.45, 0.932, 20.965], [7.478, 2.214, 19.505], [9.97, 0.53, 21.865], [4.919, 4.114, 23.996], [8.759, 9.361, 23.513], [4.778, 4.15, 21.931], [2.49, 3.798, 20.845], [0.785, 2.367, 23.708], [4.92, 7.613, 23.997], [4.814, 0.606, 21.828], [5.982, 7.644, 20.251], [7.263, 7.646, 21.764], [4.631, 9.305, 19.826], [9.812, 9.393, 19.735], [1.304, 9.914, 12.767], [2.909, 2.499, 18.084], [9.333, 5.544, 13.656], [0.858, 7.482, 14.561], [2.362, 3.128, 14.253], [7.572, 7.019, 11.03], [7.146, 9.245, 19.74], [3.42, 8.374, 14.504], [5.897, 2.071, 16.016], [3.405, 9.235, 17.305], [9.119, 3.039, 17.749], [8.278, 10.029, 13.765], [5.285, 5.266, 15.643], [8.611, 1.603, 15.896], [4.704, 5.797, 19.734], [5.897, 7.73, 15.407], [5.531, 0.636, 17.857], [5.152, 6.967, 13.028], [10.237, 9.666, 16.622], [1.091, 5.656, 16.547]]}, "run_times": ["melt and quench of 2 cells with the learned potential PET-MAD, 64 runs (165 atoms): 2,137 to 5,387 s each on 4 vCPUs (AMD EPYC, Intel Xeon).", "r²SCAN relaxation, 121 runs (165 atoms): 129 to 1,321 s each on 16 vCPUs (AMD EPYC, Intel Xeon).", "HSE06 single point, 4 runs (165 atoms): 450 to 978 s each on 16 vCPUs (AMD EPYC, Intel Xeon)."]}